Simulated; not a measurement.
{"material": "amorphous Al₀.₉Hf₀.₁O₁.₅₅ on monolayer MoTe₂", "family": "amorphous insulators on monolayer channels", "design": {"channel": "MoTe2", "host": "Al", "guest": "Hf", "share": 0.1, "nitrogen": 0}, "what": "one cell of amorphous Al₀.₉Hf₀.₁O₁.₅₅", "formula": "Al42Hf5O73", "method": "Quenched from the melt with the learned potential PET-MAD, which also gave the vibrations, and relaxed with its cell in r²SCAN (our DFT code). The gap with vibrations is from one snapshot, so its difference from the gap at rest is noisy. A gap is at Γ. It passes over one filled level for every 20 anions, and up to as many empty ones that are spread over fewer than ten atoms. Our DFT code is version 0.2.0, and VASP is version 6.6.1, in our patched build r10. PET-MAD gives forces in two ways, as the gradient of its energy and by a quicker direct prediction, which needn't agree with it. This cell was quenched with the gradient, and the glasses in the method's own check against measurements with the direct forces. The optical permittivity is from r²SCAN in VASP.", "check_against_measurements": {"summary": "This method failed its check, against 20 barriers for holes by photoemission on MoS₂ and WS₂ of one or more layers. A change of insulator was 1.31 eV off (root mean square), where 0.5 was allowed and predicting no change gives 1.28. The values were 1.0 eV off, and the worst, one each of TiO₂ and ZnO, 2.5 eV. Three changes of channel on silica were 0.95 eV off, against 0.57. Six conduction edges by internal photoemission were from 0.4 eV too low to 1.4 eV too high. These figures are from before hydrogen was tethered to the anions in the melt. The channel's gap, which the barrier for electrons subtracts, is unchecked, as are the density, the permittivity and the bonds.", "properties": {}}, "caveats": ["By our own rule, a cell is partly crystallised if its cations' strongest Bragg peak is over half a perfect crystal's. Glassy ones have 0.15 to 0.4 of it, and some lie between.", "The hybrid's gaps of these glasses can miss those of real films by about 2 eV either way. Silica's is 9.9 eV against a measured 8.9 (Afanas'ev and Stesmans, 2000)."], "quench_ps": 14.1, "partly_crystallised": false, "density_g_cm3": 3.897, "optical_permittivity_zz": 2.902, "gap_ev": {"r2scan": 4.638, "hse06": 5.705, "dielectric_dependent_pbe0": 7.393, "dielectric_dependent_pbe0_with_vibrations": 7.092}, "cations": {"Al": {"anions_around": 4.69, "median_bond_angstrom": 1.824}, "Hf": {"anions_around": 6.2, "median_bond_angstrom": 2.069}}, "largest_force_left_ev_angstrom": 0.032, "structure_from_learned_potential": {"lattice_angstrom": [[11.139, 0.0, 0.0], [0.0, 11.139, 0.0], [0.0, 0.0, 11.139]], "sites_fractional": [["O", 0.5226, 0.4281, 0.6229], ["Al", 0.3504, 0.8832, 0.7806], ["O", 0.7113, 0.6153, 0.4895], ["O", 0.3385, 0.1981, 0.6774], ["Al", 0.866, 0.8608, 0.0856], ["O", 0.2548, 0.539, 0.9702], ["Al", 0.4788, 0.8531, 0.4991], ["O", 0.3016, 0.8726, 0.3938], ["O", 0.6824, 0.1386, 0.3193], ["Al", 0.8272, 0.9375, 0.8559], ["O", 0.1258, 0.7805, 0.5583], ["O", 0.8859, 0.6975, 0.633], ["O", 0.2454, 0.619, 0.448], ["Hf", 0.3979, 0.9621, 0.2273], ["O", 0.5418, 0.0151, 0.5989], ["O", 0.7271, 0.8133, 0.787], ["O", 0.0036, 0.9356, 0.132], ["O", 0.9542, 0.041, 0.843], ["Al", 0.8086, 0.3153, 0.6088], ["Al", 0.2206, 0.1593, 0.5703], ["O", 0.2333, 0.2651, 0.001], ["O", 0.8951, 0.5557, 0.841], ["O", 0.3314, 0.5723, 0.2355], ["O", 0.5383, 0.1789, 0.8003], ["O", 0.717, 0.3783, 0.4837], ["Al", 0.7154, 0.6952, 0.6295], ["Al", 0.615, 0.9177, 0.7147], ["O", 0.8987, 0.4537, 0.5786], ["Al", 0.2536, 0.1276, 0.0798], ["Al", 0.1443, 0.8503, 0.1416], ["O", 0.539, 0.4249, 0.1146], ["Al", 0.8229, 0.04, 0.603], ["O", 0.6738, 0.4044, 0.9154], ["Al", 0.5934, 0.6204, 0.3807], ["Al", 0.9804, 0.7134, 0.301], ["O", 0.7737, 0.9704, 0.0032], ["O", 0.2909, 0.1183, 0.4382], ["Al", 0.1674, 0.7601, 0.8741], ["O", 0.1254, 0.4125, 0.3013], ["Al", 0.8345, 0.9379, 0.3593], ["O", 0.1721, 0.7422, 0.0307], ["O", 0.3519, 0.786, 0.1872], ["O", 0.5225, 0.4749, 0.3737], ["Al", 0.6771, 0.2423, 0.8658], ["O", 0.7392, 0.0263, 0.7381], ["Al", 0.5639, 0.3673, 0.4821], ["O", 0.7727, 0.918, 0.2176], ["Al", 0.079, 0.0072, 0.7448], ["O", 0.3589, 0.8628, 0.6201], ["Al", 0.2718, 0.2066, 0.8435], ["Al", 0.9714, 0.8105, 0.5624], ["O", 0.9233, 0.8159, 0.4098], ["O", 0.4952, 0.9412, 0.8249], ["O", 0.8524, 0.1657, 0.1612], ["O", 0.9325, 0.0653, 0.3471], ["Al", 0.5674, 0.5129, 0.9926], ["Al", 0.9795, 0.2107, 0.8389], ["O", 0.3209, 0.5894, 0.6973], ["O", 0.4562, 0.6321, 0.0068], ["O", 0.5383, 0.213, 0.5071], ["O", 0.9506, 0.2793, 0.6961], ["O", 0.4825, 0.4839, 0.8409], ["Al", 0.9762, 0.4373, 0.2662], ["Al", 0.6168, 0.4534, 0.7551], ["O", 0.6883, 0.5946, 0.7489], ["O", 0.3451, 0.0945, 0.9337], ["O", 0.8912, 0.4743, 0.1308], ["Al", 0.3731, 0.5977, 0.8657], ["Hf", 0.3488, 0.4187, 0.6633], ["O", 0.1171, 0.1641, 0.1873], ["Al", 0.5022, 0.067, 0.9365], ["Al", 0.4931, 0.1561, 0.6516], ["Al", 0.8299, 0.1961, 0.3579], ["O", 0.5191, 0.993, 0.0977], ["O", 0.8888, 0.7954, 0.9338], ["O", 0.8231, 0.1788, 0.5276], ["O", 0.4727, 0.7186, 0.406], ["O", 0.6241, 0.1607, 0.9945], ["O", 0.0978, 0.6768, 0.762], ["O", 0.9328, 0.5693, 0.3508], ["Al", 0.2568, 0.4802, 0.3664], ["Al", 0.8179, 0.4965, 0.445], ["O", 0.1864, 0.9092, 0.8133], ["Al", 0.9832, 0.0833, 0.1939], ["Al", 0.1832, 0.4016, 0.9424], ["O", 0.7227, 0.6042, 0.0028], ["O", 0.9494, 0.9478, 0.6349], ["O", 0.3278, 0.7484, 0.8546], ["Hf", 0.6961, 0.072, 0.1352], ["O", 0.1123, 0.2558, 0.508], ["O", 0.8941, 0.7217, 0.1665], ["O", 0.0292, 0.3604, 0.9243], ["O", 0.1297, 0.1561, 0.7929], ["O", 0.5976, 0.8001, 0.6015], ["O", 0.742, 0.9709, 0.483], ["O", 0.8364, 0.2472, 0.9063], ["O", 0.1638, 0.0181, 0.6058], ["Al", 0.0375, 0.3642, 0.5908], ["Al", 0.3123, 0.7199, 0.3344], ["Al", 0.7882, 0.6056, 0.1499], ["Al", 0.1952, 0.6378, 0.607], ["O", 0.3425, 0.3568, 0.288], ["O", 0.2946, 0.3963, 0.5029], ["O", 0.5146, 0.9607, 0.375], ["O", 0.8869, 0.3429, 0.3487], ["O", 0.1018, 0.5045, 0.6281], ["O", 0.6806, 0.6109, 0.2551], ["O", 0.2494, 0.3629, 0.8025], ["Al", 0.6048, 0.0706, 0.4462], ["Al", 0.7841, 0.6815, 0.87], ["O", 0.2397, 0.9715, 0.1169], ["O", 0.702, 0.3193, 0.7201], ["Al", 0.3174, 0.6582, 0.0876], ["Al", 0.4504, 0.4519, 0.232], ["Al", 0.9778, 0.5837, 0.7076], ["Al", 0.2313, 0.8986, 0.53], ["Hf", 0.2253, 0.2303, 0.3208], ["Hf", 0.8595, 0.4215, 0.9577], ["O", 0.1281, 0.7518, 0.2682], ["O", 0.3483, 0.1396, 0.2091]]}, "structure_after_r2scan": {"lattice_angstrom": [[11.219, -0.134, -0.188], [-0.134, 11.255, 0.009], [-0.188, 0.009, 10.781]], "sites_fractional": [["O", 0.5223, 0.4309, 0.6139], ["Al", 0.3492, 0.8815, 0.7857], ["O", 0.6861, 0.6262, 0.5114], ["O", 0.3431, 0.2045, 0.6802], ["Al", 0.8713, 0.8577, 0.0919], ["O", 0.2551, 0.5382, 0.9672], ["Al", 0.471, 0.858, 0.4976], ["O", 0.3057, 0.8727, 0.392], ["O", 0.6881, 0.1324, 0.3152], ["Al", 0.8381, 0.9411, 0.8559], ["O", 0.1247, 0.7748, 0.5535], ["O", 0.878, 0.7005, 0.6407], ["O", 0.2472, 0.615, 0.4425], ["Hf", 0.4022, 0.9636, 0.2249], ["O", 0.549, 0.0253, 0.6012], ["O", 0.7285, 0.8172, 0.7894], ["O", 0.0087, 0.9325, 0.1453], ["O", 0.9648, 0.0529, 0.8472], ["Al", 0.8, 0.3216, 0.5933], ["Al", 0.212, 0.1502, 0.5885], ["O", 0.218, 0.2596, 0.9998], ["O", 0.8953, 0.5569, 0.8486], ["O", 0.3299, 0.5777, 0.226], ["O", 0.542, 0.1808, 0.798], ["O", 0.7165, 0.3868, 0.4549], ["Al", 0.7043, 0.7125, 0.647], ["Al", 0.6116, 0.9262, 0.7224], ["O", 0.8713, 0.472, 0.5893], ["Al", 0.2531, 0.1317, 0.0892], ["Al", 0.1497, 0.8492, 0.1394], ["O", 0.5501, 0.4366, 0.116], ["Al", 0.8202, 0.0372, 0.6077], ["O", 0.6807, 0.4068, 0.9152], ["Al", 0.5823, 0.6239, 0.3855], ["Al", 0.9885, 0.7083, 0.3079], ["O", 0.788, 0.9726, 0.0055], ["O", 0.299, 0.112, 0.4602], ["Al", 0.1618, 0.7518, 0.8647], ["O", 0.1216, 0.4194, 0.297], ["Al", 0.8357, 0.9266, 0.3669], ["O", 0.1662, 0.7391, 0.0257], ["O", 0.3455, 0.7906, 0.1774], ["O", 0.5091, 0.4823, 0.3683], ["Al", 0.6812, 0.2452, 0.8596], ["O", 0.7423, 0.0294, 0.7471], ["Al", 0.5637, 0.3705, 0.4696], ["O", 0.7739, 0.9084, 0.2194], ["Al", 0.0786, 0.0051, 0.7462], ["O", 0.3559, 0.8724, 0.622], ["Al", 0.2739, 0.2112, 0.8441], ["Al", 0.9723, 0.8061, 0.5732], ["O", 0.9258, 0.8081, 0.4139], ["O", 0.4928, 0.9447, 0.8324], ["O", 0.8658, 0.1667, 0.1815], ["O", 0.9348, 0.0536, 0.3658], ["Al", 0.5728, 0.5224, 0.9882], ["Al", 0.9817, 0.2188, 0.8212], ["O", 0.3138, 0.5784, 0.6899], ["O", 0.4572, 0.634, 0.0036], ["O", 0.5376, 0.2182, 0.4958], ["O", 0.9467, 0.2778, 0.6681], ["O", 0.4855, 0.4851, 0.8371], ["Al", 0.9713, 0.4309, 0.285], ["Al", 0.6195, 0.4576, 0.7515], ["O", 0.6845, 0.6018, 0.7619], ["O", 0.3511, 0.1076, 0.9395], ["O", 0.8819, 0.4615, 0.1446], ["Al", 0.3717, 0.5926, 0.8577], ["Hf", 0.3504, 0.4126, 0.6523], ["O", 0.1269, 0.1587, 0.2084], ["Al", 0.5051, 0.0769, 0.9372], ["Al", 0.4911, 0.1614, 0.6432], ["Al", 0.8386, 0.1859, 0.3585], ["O", 0.5264, 0.9972, 0.0972], ["O", 0.8979, 0.7995, 0.9348], ["O", 0.792, 0.1718, 0.5274], ["O", 0.4692, 0.7249, 0.3977], ["O", 0.6361, 0.1645, 0.996], ["O", 0.0939, 0.6599, 0.7513], ["O", 0.9331, 0.566, 0.3635], ["Al", 0.2575, 0.4825, 0.3506], ["Al", 0.7939, 0.531, 0.4483], ["O", 0.184, 0.9047, 0.8144], ["Al", 0.9935, 0.0777, 0.212], ["Al", 0.1833, 0.4008, 0.9395], ["O", 0.7206, 0.6136, 0.0136], ["O", 0.9424, 0.9407, 0.6496], ["O", 0.3221, 0.742, 0.8493], ["Hf", 0.703, 0.0663, 0.1349], ["O", 0.1241, 0.2478, 0.5031], ["O", 0.8965, 0.7152, 0.1707], ["O", 0.0302, 0.3629, 0.9084], ["O", 0.1369, 0.1601, 0.765], ["O", 0.5816, 0.8074, 0.6127], ["O", 0.7422, 0.9572, 0.4881], ["O", 0.8408, 0.2498, 0.894], ["O", 0.1495, 0.0071, 0.5982], ["Al", 0.0239, 0.3556, 0.5454], ["Al", 0.3065, 0.7212, 0.3286], ["Al", 0.7909, 0.5971, 0.1627], ["Al", 0.1844, 0.6267, 0.5986], ["O", 0.3329, 0.36, 0.2572], ["O", 0.3019, 0.386, 0.4809], ["O", 0.518, 0.9636, 0.3764], ["O", 0.9256, 0.3222, 0.3943], ["O", 0.0869, 0.4956, 0.5997], ["O", 0.7067, 0.5933, 0.2926], ["O", 0.2576, 0.365, 0.8029], ["Al", 0.614, 0.0744, 0.4495], ["Al", 0.7903, 0.6828, 0.8762], ["O", 0.239, 0.9749, 0.1114], ["O", 0.6984, 0.3257, 0.71], ["Al", 0.3157, 0.6622, 0.0766], ["Al", 0.444, 0.4569, 0.2175], ["Al", 0.9629, 0.5694, 0.6961], ["Al", 0.2278, 0.8975, 0.5258], ["Hf", 0.2418, 0.2312, 0.342], ["Hf", 0.8644, 0.4179, 0.9585], ["O", 0.1335, 0.7492, 0.2697], ["O", 0.3566, 0.1365, 0.2193]]}, "run_times": ["r²SCAN and HSE06 on the channel in our DFT code, 2 runs (3 to 12 atoms): 17 to 235 s each on 16 vCPUs (AMD EPYC, Intel Xeon).", "melt and quench of the film with PET-MAD, 16 runs (175 atoms): 2,437 to 3,177 s each on 4 vCPUs (AMD EPYC).", "relaxation of the sheet on the film with PET-MAD and D3, 16 runs (211 atoms): 517 to 1,259 s each on 4 vCPUs (AMD EPYC).", "r²SCAN+rVV10 relaxation of the stack in our DFT code, 16 runs (211 atoms): 103 to 193 s each on 16 vCPUs (AMD EPYC, Intel Xeon).", "melt, quench and vibrations of the glass with PET-MAD, on its energy's gradient, 6 runs (120 atoms): 5,559 to 5,728 s each on 4 vCPUs (AMD EPYC).", "r²SCAN relaxation of the glass in our DFT code, 6 runs (120 atoms): 136 to 316 s each on 16 vCPUs (AMD EPYC, Intel Xeon).", "levels of the glass in our DFT code, once with HSE06 and twice with dielectric-dependent PBE0, 6 runs (120 atoms): 265 to 451 s each on 16 vCPUs (AMD EPYC, Intel Xeon)."]}